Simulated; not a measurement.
{"formula": "WNi3Rh4", "space_group": "Pmma", "property": "orbital make-up of the electronic states", "method": {"name": "r²SCAN, with Löwdin's projections of the states", "program": "our DFT code", "known_error": "In our tests on 61 crystals, our DFT code and VASP agreed within 0.05 eV on a centre and 1 point on a share nine times in ten, but another choice of orbitals often changes a share by 10 to 60% of itself, and typically moves a centre by 0.1 eV, or by 0.3 for an early metal's d and 0.7 for a metal's p."}, "notes": ["Our DFT code projects the states on free atoms' orbitals, made orthogonal by Löwdin's method, and our own script averages over energy, so counts and shares are approximate.", "A shell's centre is the mean energy of the middle 80% of its filled states, over all its element's atoms, and its marks are the means around their 10% and 90% points. Its count includes its share of the bonds, so a formally empty shell has one too.", "Energies are from the Fermi level, and states are counted down to −12 eV, or −17 for W 5d. A shell may have gaps between its marks, so its centre is a mean and needn't be a level. Weight in a distant band can pull a mark far out, and the centre too.", "Densities of states are of both spins, and are converged to about 5%, except beside narrow peaks and in dips. Those at the Fermi level are averaged over about 0.1 eV, so beside a steep edge they take in its tail.", "The rest of the states lies in shells that aren't named, such as most elements' outer s, or in no orbital, as between the atoms. Most metals' empty p shells aren't projected on, so their neighbours' counts and shares take in part of that weight.", "These states are calculated without spin–orbit coupling, which would split W 5d.", "The remaining notes are on the crystal's structure and ground state.", "r²SCAN can give a metal moments that are too large, or that the real one lacks, and can choose the wrong order."], "structure": {"cell": {"a": 8.52, "b": 5.391, "c": 4.482}, "sites": [["W", "2a", 0, 0, 0], ["Ni", "2b", 0, 0.5, 0], ["Ni", "2e", 0.25, 0, 0.3597], ["Ni", "2f", 0.25, 0.5, 0.3495], ["Rh", "4h", 0, 0.252, 0.5], ["Rh", "4k", 0.25, 0.2586, 0.8624]], "relaxed_in": "r²SCAN", "starting_structure": "a calculated one from the Alexandria database"}, "values": {"filled_shells": {"W 5d": {"electrons_per_atom": 4.8, "centre_eV": -3.63, "lower_mark_eV": -5.7, "upper_mark_eV": -1.0}, "Ni 3d": {"electrons_per_atom": 8.7, "centre_eV": -2.02, "lower_mark_eV": -4.2, "upper_mark_eV": -0.5}, "Rh 4d": {"electrons_per_atom": 8.3, "centre_eV": -3.18, "lower_mark_eV": -5.4, "upper_mark_eV": -0.8}}, "states_at_the_fermi_level_per_eV_per_atom": 1.03, "mean_states_per_eV_per_atom_in_ranges_from_the_fermi_level": {"−1.5 to 0 eV": 1.5, "−0.3 to 0 eV": 1.11, "0 to 0.3 eV": 0.97, "0 to 1.5 eV": 0.79}, "shares_at_the_fermi_level_percent": {"Ni 3d": 47, "Rh 4d": 40, "W 5d": 6, "the rest": 8}, "states_at_the_fermi_level_per_eV_per_atom_of_its_element": {"W 5d": 0.48, "Ni 3d": 1.29, "Rh 4d": 0.82}}, "ground_state": {"method": "r²SCAN", "program": "our DFT code", "energy_above_hull_meV_per_atom": 81, "magnetic_order": "ferromagnetic"}, "notes_on_the_results": {"notes": ["Within 1.5 eV of the Fermi level the density of states, per eV and atom and averaged over about 0.1 eV, is highest (1.83) at −1.45 eV. Within 1.5 eV of the Fermi level it is lowest (0.64) at +1.05 eV."]}, "run_times": {"this_property": ["Our DFT code, r²SCAN single point with density of states (16 atoms, 224 k-points, 1,440-point k-mesh for the density of states, spin-polarised): 4.2 min on 16 vCPUs (Intel Xeon)."]}}